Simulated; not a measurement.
{"material": "amorphous As₃₉Se₄₂S₁₉", "nominal_atomic_percent": {"As": 39.0, "S": 19.0, "Se": 42.0}, "how_its_cells_were_made": "A learned potential (a NEP) cooled 6 melts of about 100 atoms (starting temperature 1200 K) at 0.7 K/ps, under 0.3 GPa, and another, PET-MAD, annealed them. VASP, in r²SCAN+rVV10 without spin, then relaxed each glass's atoms and volume at 0 K. The melts were cooled under a load, which was chosen to bring six trial glasses near their measured densities. So fast a quench leaves more disorder than a real glass has, and the composition may really crystallise or unmix.", "cell": "Number 5 of 6. One cell's values scatter about the glass's.", "atoms_in_the_cell": {"As": 38, "S": 19, "Se": 41}, "structure": {"method": "A learned potential's quench, last relaxed in r²SCAN+rVV10 by our DFT code.", "cubic_cell_side_angstrom": 14.073, "positions_angstrom": {"As": [[2.6, 0.62, 2.84], [8.76, 7.58, 2.53], [9.92, 11.56, 1.75], [5.34, 7.24, 1.1], [13.23, 11.06, 5.18], [5.98, 8.81, 8.95], [5.61, 8.77, 12.21], [12.08, 3.95, 0.93], [1.61, 9.19, 4.17], [6.35, 11.87, 8.19], [9.3, 9.31, 10.38], [1.67, 12.01, 12.2], [12.72, 0.18, 4.34], [2.58, 2.28, 6.18], [0.7, 8.18, 7.1], [7.88, 4.2, 3.24], [7.67, 1.83, 3.94], [7.46, 4.3, 11.4], [0.31, 4.42, 7.97], [12.36, 8.67, 7.68], [7.18, 4.69, 6.42], [13.23, 0.03, 10.65], [3.34, 10.1, 1.1], [1.69, 6.86, 10.13], [13.45, 7.17, 1.8], [4.56, 3.04, 12.4], [8.77, 12.87, 10.03], [11.06, 12.69, 12.79], [6.72, 10.36, 2.07], [8.88, 8.13, 6.88], [12.18, 9.28, 11.94], [0.96, 5.33, 13.21], [2.0, 12.75, 8.89], [9.48, 1.24, 0.79], [10.13, 1.78, 10.99], [3.86, 12.46, 5.84], [4.9, 8.96, 5.69], [5.04, 2.66, 9.05]], "S": [[1.29, 9.94, 2.0], [8.02, 11.99, 2.91], [4.83, 5.02, 1.58], [6.98, 7.67, 10.73], [7.17, 8.74, 3.62], [10.18, 8.2, 12.18], [3.35, 2.44, 10.58], [6.7, 2.21, 11.84], [1.61, 6.11, 7.19], [13.25, 10.78, 7.43], [6.69, 13.66, 9.53], [4.64, 6.93, 13.04], [3.72, 13.71, 7.78], [0.91, 8.83, 9.31], [3.98, 3.69, 7.28], [6.1, 4.86, 4.45], [9.65, 7.53, 8.92], [3.23, 12.83, 10.79], [3.73, 1.27, 13.49]], "Se": [[0.58, 13.01, 5.19], [11.99, 3.63, 5.24], [0.7, 0.72, 8.93], [1.96, 3.97, 4.55], [0.51, 0.02, 12.68], [12.51, 10.99, 13.69], [13.93, 7.51, 4.14], [3.19, 12.25, 14.06], [9.84, 3.57, 0.12], [4.1, 9.26, 10.37], [3.41, 10.31, 7.01], [4.15, 1.17, 4.59], [13.76, 5.49, 10.04], [12.61, 5.51, 13.23], [9.39, 3.82, 9.97], [11.36, 10.72, 10.2], [9.96, 1.38, 3.15], [8.76, 11.46, 8.05], [8.09, 2.4, 6.22], [8.94, 11.9, 13.61], [0.85, 2.29, 3.37], [10.97, 8.74, 5.72], [6.28, 12.52, 5.87], [1.17, 7.58, 12.4], [11.81, 1.44, 6.15], [11.66, 0.33, 0.4], [9.2, 5.94, 5.89], [12.51, 2.3, 11.0], [6.7, 4.0, 1.09], [4.32, 1.68, 1.55], [12.18, 4.9, 7.2], [10.2, 0.41, 9.01], [1.33, 5.79, 1.47], [7.63, 7.25, 0.39], [3.46, 7.64, 4.21], [5.75, 4.88, 9.76], [5.12, 7.18, 7.37], [11.67, 5.68, 2.59], [4.6, 11.22, 2.89], [10.43, 9.19, 1.87], [11.26, 12.41, 4.9]]}}, "density": {"method": "The volume that VASP's r²SCAN+rVV10 gave after the learned potential's quench.", "known_error": "It was about 4% under the measured density in 32 chalcogenide glasses and films.", "g_per_cm3": 3.99}, "thermal_conductivity": {"method": "Calculated by the harmonic theory of Allen and Feldman, in r²SCAN+rVV10 without spin, by our plane-wave PAW DFT code. That relaxed the cell's atoms again at its volume, to 0.003 eV/Å, and found its force constants by perturbation theory, at 300 eV and Γ. They were interpolated to 4×4×4 wavevectors, with the long-ranged forces of the Born charges. A mode's diffusivity sums its couplings to the others by the heat flux, and we gave that sum's delta function a Gaussian's standard deviation of 0.44 meV, which is four spacings of the lower half of the modes. The modes have Bose–Einstein statistics, and the structure is frozen at every temperature. Anharmonicity, the long free paths of sound waves, any electrons' heat and a film's interfaces are left out.", "known_error": "It usually reads low, and it failed its check on changes. For about 35 chalcogenide glasses and films at room temperature, it gave a median of about 0.75 of the measured value, and 0.6 to 1.15 for eight in ten. Most bulk selenides read about 0.7, as did Ge₂Sb₂Te₅, the best-measured film, while one laboratory's films and two Te-rich glasses mostly read high. It followed the changes among bulk Ge–Ga–Se glasses, but among like tellurides it did worse than assuming none. Other temperatures are unchecked, and many such glasses soften or crystallise below 600 K.", "at_300_k_w_per_m_k": 0.162, "along_x_y_and_z_at_300_k_w_per_m_k": [0.154, 0.14, 0.191], "by_temperature_w_per_m_k": {"100 K": 0.145, "150 K": 0.154, "200 K": 0.158, "250 K": 0.16, "300 K": 0.162, "400 K": 0.163, "500 K": 0.164, "600 K": 0.164}}, "dielectric_response": {"method": "Perturbation theory in r²SCAN+rVV10 by our DFT code, on one shifted k-point, with the ions' part from the harmonic modes at Γ. One soft mode can dominate that part in a cell.", "known_error": "These weren't checked against measurements, and defect levels in a quenched cell's gap can inflate them. In 99 chalcogenide cells the electronic constant was a median 6% above that of a method in VASP, and the static one 9%.", "electronic_dielectric_constant": 7.49, "static_dielectric_constant": 10.1, "mean_born_charges_e": {"As": 1.78, "S": -1.31, "Se": -1.04}}, "run_times": ["r²SCAN+rVV10 relaxation, perturbation theory with a field and Allen–Feldman sums in our DFT code (98 atoms): 983 s on 16 vCPUs (AMD EPYC)."]}